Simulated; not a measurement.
{"formula": "Hg2Cd2ZnTe5", "space_group": "I-4m2", "property": "band gap under pressure", "method": {"name": "r²SCAN+rVV10, from cells of slightly less and more volume with the shape and atoms relaxed, at 0 K", "program": "dft", "known_error": "In our tests of r²SCAN on nine mostly stiff crystals without moments, the gap's dE/d ln V was on average 1.0 eV from the measured one and its dE/dP 7 meV per GPa, though a soft crystal's error per GPa can be many times that."}, "notes": ["The remaining notes are on the crystal's structure and ground state.", "The ground state's two gaps alone don't show whether spin–orbit coupling has inverted the bands.", "With spin–orbit coupling a gap in r²SCAN+rVV10 is usually too narrow, unless the bands are inverted, so it needn't be nearer the real one than the gap without."], "caution": "Some of these results are doubtful; see the notes after them.", "structure": {"cell": {"a": 4.535, "c": 32.374}, "sites": [["Hg", "4e", 0, 0, 0.1985], ["Cd", "4e", 0, 0, 0.4046], ["Zn", "2a", 0, 0, 0], ["Te", "2c", 0, 0.5, 0.25], ["Te", "4f", 0, 0.5, 0.0438], ["Te", "4f", 0, 0.5, 0.6467]], "relaxed_in": "r²SCAN+rVV10", "starting_structure": "a calculated one, made by putting other elements into a structure from the Materials Project or the Crystallography Open Database and relaxing it with the learned potential PET-OMat"}, "values": {"gap_slope_with_pressure_meV_per_GPa": 64.1, "gap_slope_with_log_volume_eV": -2.86, "least_direct_gap_slope_with_log_volume_eV": -2.86, "hydrostatic_bulk_modulus_GPa": 44.7}, "ground_state": {"method": "r²SCAN+rVV10", "program": "dft", "energy_above_hull_meV_per_atom": 11, "band_gap_eV": 0.46, "band_gap_with_spin_orbit_eV": 0.22, "magnetic_order": "none"}, "notes_on_the_results": {"notes": ["With 2% less and more volume (steps of 0.02 in ln V), and the shape and atoms relaxed, the pressure changes by +0.94 and −0.85 GPa, which is a bulk modulus of 44.7 GPa. Each 1% of volume changes a by 0.35% and c by 0.30%.", "The r²SCAN+rVV10 gap changes by +58 meV when squeezed and by −57 meV when stretched, so dE/d ln V is −2.86 eV and dE/dP is 64.1 meV per GPa.", "The gap stays direct, so the least direct gap has nearly the same slope.", "Spin–orbit coupling more than halves the gap in r²SCAN+rVV10, so these values, which leave it out, may be far off.", "The remaining notes are on the crystal's structure and ground state.", "In r²SCAN+rVV10, a gap as narrow as this crystal's is often half the real one, or less."]}, "run_times": {"this_property": ["r²SCAN+rVV10 relaxation in a fixed cell, 5 runs (10 atoms, 128 k-points): from 16 s to 43 s (both of those: 1 step) on 16 vCPUs, summing to 2.3 min.", "r²SCAN+rVV10 single point with band energies, 3 runs (10 atoms, 81 k-points, bands at 34 k-points): 36 to 50 s each on 4 vCPUs (AMD EPYC), summing to 2.2 min.", "Together these used 46 vCPU-minutes."]}}